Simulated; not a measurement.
{"formula": "Ba2GaZrSe5", "space_group": "Cmc2_1", "property": "plasma frequency and Fermi velocity", "method": {"name": "r²SCAN+rVV10", "program": "The DFT code and BoltzTraP2 26.3.1", "known_error": "In our tests on 28 metals, its plasma frequencies missed the measured ones by 13% in the median and were mostly too high, most of all in the magnets Fe and FeSn, at 1.7 and 2.6 times the measured."}, "notes": ["BoltzTraP2 interpolated the bands from 551 irreducible k-points. The sums over the Fermi surface are at 300 K, without spin–orbit coupling. The plasma frequency is Drude's, unscreened. All electrons are taken to have one mean free path λ, which isn't calculated. Correlations that make electrons heavier are left out."], "caution": "Some of these results are doubtful; see the notes after them.", "values": {"plasma_frequency_eV": 1.95, "rms_fermi_velocity_1e5_m_per_s": 4.28, "resistivity_times_mean_free_path_1e-16_ohm_m2": 56.3, "lowest_plasma_frequency_eV": 0.35, "highest_plasma_frequency_eV": 3.25, "resistivity_times_mean_free_path_along_best_axis_1e-16_ohm_m2": 20.5, "resistivity_times_mean_free_path_along_worst_axis_1e-16_ohm_m2": null}, "structure": {"cell": {"a": 4.214, "b": 18.397, "c": 12.997}, "sites": [["Ba", "4a", 0, 0.1201, 0], ["Ba", "4a", 0, 0.1317, 0.3766], ["Ga", "4a", 0, 0.4441, 0.2534], ["Zr", "4a", 0, 0.2066, 0.6715], ["Se", "4a", 0, 0.0509, 0.6546], ["Se", "4a", 0, 0.2949, 0.0352], ["Se", "4a", 0, 0.3117, 0.3149], ["Se", "4a", 0, 0.3471, 0.6857], ["Se", "4a", 0, 0.5017, 0.4169]], "relaxed_in": "r²SCAN+rVV10", "starting_structure": "a calculated one from the Alexandria database"}, "ground_state": {"method": "r²SCAN+rVV10", "program": "dft", "energy_above_hull_meV_per_atom": 70, "magnetic_order": "none"}, "notes_on_the_results": {"notes": ["The plasma frequency is 3.25 eV along a, 0.86 along c and 0.35 along b, with a root mean square of 1.95. On their own k-mesh, these sums have 0.22 states per eV and atom at the Fermi level.", "The resistivity times λ is 20.5 × 10⁻¹⁶ Ω m² along a, 267 along c and 1300 along b, with a harmonic mean of 56.3. A product of over 999 isn't given as a value, since it is only rough, and the k-mesh's noise can make it far too low.", "Its free electrons move almost only along one direction. Such a metal often opens a gap by a Peierls distortion, which needs a larger cell or less symmetry than the relaxation allows."]}, "run_times": {"this_property": ["r²SCAN+rVV10 single point with band energies, 7 runs (18 atoms, 120 k-points): from 28 s (bands at 44 k-points) to 2.1 min (bands at 551 k-points) on 16 vCPUs (AMD EPYC), summing to 9.7 min.", "BoltzTraP2, band interpolation and Boltzmann transport, 4 runs (18 atoms, 4 bands): from 2 s (88 irreducible k-points) to 4 s (551 irreducible k-points) on 4 vCPUs (AMD EPYC), summing to 12 s.", "Together these used 2.6 vCPU-hours."]}}